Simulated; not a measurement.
{"formula": "Rb2BeSiSe4", "space_group": "Fddd", "property": "effective masses", "method": {"name": "r²SCAN+rVV10 without spin–orbit coupling or phonons, as the bare bands' conductivity masses, averaged over each edge's carriers at 300 K", "program": "The DFT code and BoltzTraP2 26.3.1", "known_error": "In our tests against HSE06 with spin–orbit coupling, r²SCAN's mean masses were 8% off for the electrons of 12 semiconductors and 13% off for the holes of nine, which were mostly too light."}, "notes": ["A carrier's mass is the harmonic mean over directions.", "The distance to the next band is the least at one k-point, among the states within 0.1 eV of the edge.", "Coordinates of k are in the reciprocal axes of the conventional cell.", "The remaining notes are on the crystal's structure and ground state.", "The gap in r²SCAN+rVV10 is typically 20 to 30% too narrow, by our tests."], "values": {"electron_mass_mₑ": 1.1, "electron_masses_by_direction_mₑ": {"along a": 0.56, "along b": 1.4, "along c": 4.1}, "electron_density_of_states_mass_mₑ": 2.3, "effective_density_of_conduction_states_at_300_K_per_cm3": 8.8e+19, "conduction_bottom_at": "near k = (0.33, 1, 1)", "distance_to_the_next_conduction_band_eV": 0.0, "hole_mass_mₑ": 1.3, "hole_masses_by_direction_mₑ": {"along a": 0.87, "along b": 0.96, "along c": 13}, "hole_density_of_states_mass_mₑ": 1.9, "effective_density_of_valence_states_at_300_K_per_cm3": 6.4e+19, "valence_top_at": "Γ", "distance_to_the_next_valence_band_eV": 0.0}, "structure": {"origin_choice": 2, "cell": {"a": 5.703, "b": 13.408, "c": 24.153}, "sites": [["Rb", "16g", 0.125, 0.125, 0.3048], ["Be", "8a", 0.125, 0.125, 0.125], ["Si", "8b", 0.125, 0.125, 0.625], ["Se", "32h", 0.1245, 0.2826, 0.4267]], "relaxed_in": "r²SCAN+rVV10", "starting_structure": "a calculated one from the Alexandria database"}, "ground_state": {"method": "r²SCAN+rVV10", "program": "dft", "energy_above_hull_meV_per_atom": 12, "magnetic_order": "none"}, "run_times": {"this_property": ["r²SCAN+rVV10 single point with band energies, 6 runs (16 atoms, 20 k-points): from 8 s (bands at 40 k-points) to 33 s (bands at 320 k-points) on 16 vCPUs (AMD EPYC), summing to 2.1 min.", "r²SCAN+rVV10 single point with band energies (16 atoms, 20 k-points, bands at 1 k-point): 14 s on 4 vCPUs (Intel Xeon).", "BoltzTraP2, band interpolation and Boltzmann transport (16 atoms, 6 bands, 577 irreducible k-points): 15 s on 4 vCPUs (AMD EPYC).", "Together these used 36 vCPU-minutes."]}}